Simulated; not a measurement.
{"property": "capture of carriers at a defect's level", "host": "α-quartz SiO₂", "formula": "SiO2", "space_group": "P3_221", "defect": "F on a site of O next to Zr on a site of Si", "symbol": "F_O–Zr_Si", "level": "(+1/0)", "method": "Every value is calculated by DFT, and not measured, in our plane-wave PAW DFT code. Each is under its method's name: the screened hybrid HSE06; DD-r²SCAN, which is r²SCAN with a share of 1/ε∞ = 0.417 of unscreened exact exchange; the middle-range hybrid HISS; or plain r²SCAN, whose gap is too narrow. The cell has 144 sites, on r²SCAN's lattice, with one mean-value k-point and smooth cutoffs centred on 510 eV (HSE06 and HISS) and 570 eV (DD-r²SCAN and r²SCAN). Each charge's start came from a search of many sites, shapes and spins in r²SCAN and HSE06, on an earlier build. HSE06 relaxed those starts. To find two states that a downhill path joins, one charge's structure is then given the other charge and relaxed. Each method relaxed both states at those spins, and followed each along the line through the minima, with closed shells kept unpolarised. Lower electronic states were searched for at both minima's structures, and not at the other points. The points take a looser SCF tolerance than the default, which moved a test's energy by under 0.2 meV. Where the carrier leaves its orbital on the defect, the difference of the two curves is extended as a straight line. Levels have Kumagai and Oba's correction (Phys. Rev. B 89, 195205), and count from that method's own band edges. The ions beyond the cell are added, as a second vibration that a point charge displaces, to the relaxation energies, Huang–Rhys factors, light, barriers and cross-sections. Cross-sections follow Alkauskas, Yan and Van de Walle (Phys. Rev. B 90, 075202), on each method's anharmonic curves. All take HSE06's electron–phonon coupling with the bands within 26 meV of the edge, uncorrected for the cell's charge, and a point charge's Sommerfeld factor at HSE06's harmonic mean mass. That analysis is by our own code. There is no spin–orbit coupling, dispersion term, vibrational entropy or narrowing of the gap by vibrations.", "lab_check": {"result": "This kind missed most of the marks that were set before it was compared with measurements. Only its levels passed. The figures are HSE06's, mostly for Si, Ge and GaN, and no gate oxide or silicon nitride was checked.", "levels": "Passed in HSE06 and DD-r²SCAN, and missed in the other two. 55 of 57 were found, and missed by 0.13 eV on average (10% of the gap), and by up to 0.67. DD-r²SCAN's missed by 0.13, HISS's by 0.18 and r²SCAN's by 0.28. Differences within a host missed by 0.14 eV, which is 90% of their mean size, though those over 0.2 eV had the right sign in 93% of pairs. The only three in oxides (Ga₂O₃ and ZnO) were all about 0.4 eV too shallow (34 to 71% of their depth). HSE06's gaps of GaN and AlN are 8% too narrow, and the other hybrids' 5 to 16% too wide. Oxides' gaps may be further off.", "relaxation_energies": "Missed. 20 were too large by 0.17 eV on average (53% of the measured mean), as an offset and not a factor, and the other hybrids' were larger still. In GaN about 0.07 eV of that comes from how the measured ones are defined. Changes within a host were good to 28%, and those over 0.1 eV had the right sign in 96% of pairs. Ten phonon energies were 37% too low, largely as they leave out the ions beyond the cell.", "light": "Missed. All 16 energies were too low, by 0.45 eV on average (17%; DD-r²SCAN's missed by 12% and HISS's by 11%) and by up to 1.3 in ZnO, though changes over 0.2 eV within a host all had the right sign. Ten widths in GaN were within 11% on average, but their order was unreliable.", "cross_sections": "Missed badly. 30 of 44 got a value. The 16 that release under three times their relaxation energy were off by a median factor of 10, and by up to 10⁵. The other 14 were off by a median factor of about 6,000, and by up to 10¹⁰ or more, nearly all too low, as were all 7 at attractive centres.", "barriers": "Missed. The cross-sections' own had a value for only 11, which missed by 0.02 eV on average, or as much as their size. Of the 16 classical barriers on the curves, 8 were under 0.1 eV, and the rest were 0.12 to 2.3 eV. So a high barrier or a small cross-section here doesn't show that the real capture is slow."}, "known_error": "A random sample, of 69 levels of 25 defects, was repeated in HSE06 in a cell about twice as large, at one k-point. In gaps over 2 eV the levels moved by 0.3% of the gap on average, the relaxation energies by 1.5% of their mean and the barriers by 5% of theirs. In narrower gaps those were 1.3%, 7% and 27%, the last mostly in a few cases. Cross-sections typically moved under twofold, but at worst by over 10⁵ (in Ge). By the later, fuller set of those repeats, about one in nine distances between the minima, and one in seven Huang–Rhys factors, moved by 10% or more. Searching 26 crossings in all coordinates changed their barriers by about 20% of their mean, and lowered 5 by over 0.1 eV. In a small cell, VASP's HSE06 repeated 172 sums of the two relaxation energies to 0.3% of their mean in the wider gaps, and to 0.5% in the narrower. In one more it ended in another electronic state, and was 55% higher. A barrier that rests on an extended curve is rough. Searching 61 defects again, with three times the random moves, found a lower state at 7 of their 183 stable charges (4%).", "definitions": "Q is the mass-weighted distance along the straight line from the higher charge's minimum (x = 0) to the lower's (x = 1). A charge's relaxation energy is its energy at the other's structure above its own minimum. Its phonon energy is from the cell's curvature along Q about that minimum, and its Huang–Rhys factor counts the phonons in its relaxation. A barrier on the curves is the least classical energy at which the two states meet, with the carrier at its band's edge. Tunnelling or a crossing off the line can make a real activation energy far lower, and a repulsive centre's field adds to it. Marcus's is (released − λ)²/4λ, for the mean relaxation energy λ, where the two are within twofold. A capture is inverted if it releases more than the final charge's relaxation energy. Light's energies are vertical ones, between the level and that band's edge. They're given where they lie in the gap and both charges keep the carrier on the defect, and don't show that it glows. A width is at half height, for a Gaussian. It takes one vibration along the line for all those in the cell, and so is narrower than they would give wherever soft and stiff ones both take part. A cross-section is for direct capture by many phonons alone, into one final structure, and is the coefficient over √(3kT/m), with the density-of-states mass. It leaves out capture through excited or hydrogen-like states, other vibrations, Auger capture and light, so a real one can be far larger. The carrier is taken to be in its band, though many oxides trap holes by themselves. A host's atom between the sites, with an empty site beside it, has sometimes just swung aside by about 1 Å, with its bonds whole. A small v is a vacancy.", "notes_with_values_in_HSE06_unless_they_name_another_method": ["Some of these results are doubtful; see the notes after them."], "band_gap_eV": {"HSE06": 7.82, "DD-r²SCAN": 10.58, "HISS": 8.97, "r²SCAN": 6.61}, "level_above_valence_band_eV": {"HSE06": 6.08, "DD-r²SCAN": 7.63, "HISS": 6.73, "r²SCAN": 5.2}, "distance_between_the_minima_u½Å": {"HSE06": 7.62, "DD-r²SCAN": 9.31, "HISS": 9.0, "r²SCAN": 7.47}, "longest_move_of_an_atom_Å": {"HSE06": 0.59, "DD-r²SCAN": 0.78, "HISS": 0.72, "r²SCAN": 0.57}, "part_of_each_relaxation_energy_from_ions_beyond_the_cell_eV": 0.33, "states": [{"charge": 1, "net_spin_μB": 0, "structure_in_HSE06": "One F lies on a 2-fold site of O, with 1 Si at 1.58 Å. One Zr lies between the sites, with 6 O at 1.88 to 2.87 Å. A 4-fold site of Si is empty, 1.78 Å from the F and 1.48 Å from the Zr. Those two atoms are 3.23 Å apart.", "relaxation_energy_eV": {"HSE06": 1.56, "DD-r²SCAN": 1.73, "HISS": 1.68, "r²SCAN": 1.51}, "phonon_energy_meV": {"HSE06": 20, "DD-r²SCAN": 21, "HISS": 20, "r²SCAN": 19}, "Huang_Rhys_factor": {"HSE06": 65.0, "DD-r²SCAN": 70.0, "HISS": 71.0, "r²SCAN": 64.0}}, {"charge": 0, "net_spin_μB": 1, "structure_in_HSE06": "One F lies on a 2-fold site of O, with 1 Si at 1.60 Å and 1 Zr at 2.56 Å. One Zr lies 0.90 Å from a 4-fold site of Si, with 4 O at 1.96 to 2.60 Å and 1 F at 2.56 Å. Those two atoms are 2.56 Å apart.", "relaxation_is_a_rough_one_from_an_extended_curve_in": "r²SCAN", "relaxation_energy_eV": {"HSE06": 1.35, "DD-r²SCAN": 1.5, "HISS": 1.44, "r²SCAN": 1.29}, "phonon_energy_meV": {"HSE06": 16, "DD-r²SCAN": 18, "HISS": 17, "r²SCAN": 16}, "Huang_Rhys_factor": {"HSE06": 65.0, "DD-r²SCAN": 69.0, "HISS": 69.0, "r²SCAN": 61.0}}], "electron_capture": {"reaction": "F_O–Zr_Si(+1) + e⁻ → F_O–Zr_Si(0)", "centre": "attractive", "energy_released_eV": {"HSE06": 1.74, "DD-r²SCAN": 2.95, "HISS": 2.24, "r²SCAN": 1.41}, "barrier_rests_on_an_extended_curve_in": "HSE06 and r²SCAN", "barrier_on_the_curves_eV": {"HSE06": 0.07, "DD-r²SCAN": "not found, as the level stops moving", "r²SCAN": 0.01}, "Marcus's_barrier_eV": {"HSE06": 0.01, "DD-r²SCAN": 0.28, "HISS": 0.08, "r²SCAN": 0.0}, "emitted_light_eV": {"HSE06": 0.39, "DD-r²SCAN": 1.45, "HISS": 0.81}, "its_width_at_0_K_eV": {"DD-r²SCAN": 0.49, "HISS": 0.49}, "absorbed_light_that_frees_the_carrier_eV": {"HSE06": 3.29, "DD-r²SCAN": 4.68, "HISS": 3.92, "r²SCAN": 2.92}, "doubts_on_the_cross_section": "With the coupling at F_O–Zr_Si(+1) instead, HSE06 gives 3.2e-15 cm². A value over 8.7e-14 cm² passes what s-wave scattering allows at 300 K, so it only shows that the capture is very fast.", "direct_multiphonon_cross_section_at_300_K_cm²": {"HSE06": 1.8e-12, "HISS": 6.2e-14, "r²SCAN": 5.6e-12}, "its_range_among_the_hybrids_in_decades": 1.5, "in_HSE06": {"coupling_eV_per_u½Å": 0.053, "coupling_taken_at": "F_O–Zr_Si(0)", "Sommerfeld_factor_at_300_K": 25.0, "coefficient_at_300_K_cm³_per_s": 2.9e-05, "cross_section_cm²": {"150 K": 3.2e-12, "450 K": 1.3e-12}, "its_activation_energy_near_300_K_eV": -0.02}}, "hole_capture": {"reaction": "F_O–Zr_Si(0) + h⁺ → F_O–Zr_Si(+1)", "centre": "neutral", "energy_released_eV": {"HSE06": 6.08, "DD-r²SCAN": 7.63, "HISS": 6.73, "r²SCAN": 5.2}, "barrier_on_the_curves_eV": {"HSE06": "over 2.5", "DD-r²SCAN": "over 2.5", "HISS": "over 2.5", "r²SCAN": "over 2.5"}, "Marcus's_barrier_eV": {"HSE06": "over 2.5", "DD-r²SCAN": "over 2.5", "HISS": "over 2.5", "r²SCAN": "over 2.5"}, "emitted_light_eV": {"HSE06": 4.53, "DD-r²SCAN": 5.9, "HISS": 5.05, "r²SCAN": 3.69}, "its_width_at_0_K_eV": {"HSE06": 0.53, "DD-r²SCAN": 0.52, "HISS": 0.52, "r²SCAN": 0.53}, "absorbed_light_that_frees_the_carrier_eV": {"HSE06": 7.44, "DD-r²SCAN": 9.13, "HISS": 8.17}, "doubts_on_the_cross_section": "In HSE06 the capture releases over three times its relaxation energy, where one vibration gives far too little, and other routes usually take over.", "direct_multiphonon_cross_section_at_300_K_cm²": {"HSE06": "under 1e-24", "DD-r²SCAN": "under 1e-24", "HISS": "under 1e-24", "r²SCAN": "under 1e-24"}, "in_HSE06": {"coupling_eV_per_u½Å": 0.012, "coupling_taken_at": "F_O–Zr_Si(+1)", "Sommerfeld_factor_at_300_K": 1.0}}, "agreement_between_methods": {"the_level_lies": {"in the gap's upper half": "HSE06, DD-r²SCAN, HISS and r²SCAN"}, "the_lower_barrier_on_the_curves_is": {"the electron's": "HSE06, HISS and r²SCAN"}, "the_electron's_capture_is": {"inverted": "HSE06, DD-r²SCAN, HISS and r²SCAN"}, "the_hole's_capture_is": {"inverted": "HSE06, DD-r²SCAN, HISS and r²SCAN"}, "range_of_λ_among_the_hybrids_as_percent_of_its_mean": 10}, "atoms_in_HSE06": {"orbital_that_takes_the_carrier": "By Löwdin's projections at x = 0.4 and one k-point, which can make like atoms differ, it has 81% on Zr1 (mostly d), and 1% on the half of the atoms that is furthest from the defect.", "bonds_and_near_distances_that_change_most_Å_from_+1_to_0": ["O5–Zr1 2.468 → 3.297", "F1–Zr1 3.229 → 2.555", "O6–Zr1 2.869 → 3.431", "O4–Zr1 2.292 → 2.597", "O2–Zr1 1.884 → 1.958", "O3–Zr1 1.928 → 1.996"], "columns": "atom | place at x = 0, in Å from the defect's middle | move to x = 1, in Å | moments at x = 0 and 1, in μB | Bader charges likewise", "nearest_atoms": ["F1 | -1.00 0.71 -1.12 | 0.06 -0.15 0.06 | 0.00 0.02 | -0.87 -0.88", "Zr1 | 0.93 -0.80 0.97 | -0.28 0.45 -0.26 | 0.00 0.77 | 2.70 2.20", "Si1 | -2.44 0.40 -1.70 | 0.04 -0.06 0.01 | 0.00 0.00 | 3.36 3.36", "O1 | 0.51 0.97 1.58 | -0.29 0.28 0.16 | 0.00 0.01 | -1.46 -1.52", "O2 | 1.77 -0.38 -0.67 | 0.27 -0.16 0.01 | 0.00 0.02 | -1.45 -1.53", "O3 | -0.84 -1.48 0.66 | -0.10 -0.07 -0.04 | 0.00 0.03 | -1.46 -1.54", "O4 | 2.60 -0.68 2.54 | 0.00 0.08 -0.12 | 0.00 0.02 | -1.65 -1.68", "O5 | 2.47 -2.72 1.20 | 0.15 -0.22 0.07 | 0.00 0.01 | -1.66 -1.69", "O6 | -0.34 -2.48 2.92 | -0.19 -0.09 0.13 | 0.00 0.02 | -1.68 -1.69", "O7 | 0.14 3.38 2.66 | 0.13 0.29 0.03 | 0.00 0.00 | -1.67 -1.68"]}, "curves_in_HSE06": {"columns": "x | Q in u½Å | the cell's energy in eV above its own minimum, of F_O–Zr_Si(+1) | of F_O–Zr_Si(0). Brackets mark a point that the curve leaves out, as one charge's electrons are changing their state there or before it, and a dash one that wasn't obtained.", "points": ["-0.72 | -5.50 | 2.660 | –", "-0.57 | -4.36 | 1.449 | –", "-0.41 | -3.12 | 0.639 | –", "-0.27 | -2.05 | 0.242 | (1.491)", "0.00 | 0.00 | 0.000 | 1.022", "0.20 | 1.52 | 0.085 | 0.746", "0.40 | 3.05 | 0.284 | 0.477", "0.60 | 4.57 | 0.542 | 0.239", "0.80 | 6.09 | 0.847 | 0.067", "1.00 | 7.62 | 1.223 | 0.000", "1.30 | 9.88 | 2.000 | 0.188", "1.52 | 11.56 | 2.833 | 0.633", "1.74 | 13.27 | 3.973 | 1.434", "1.96 | 14.93 | 5.438 | 2.639"]}, "host_crystal": {"primitive_cell_Å": ["4.9192 0.0000 0.0000", "-2.4596 4.2602 0.0000", "0.0000 0.0000 5.4160"], "supercell_matrix": [[-2, 1, 0], [-2, -3, 0], [2, 1, 2]], "nearest_image_Å": 13, "means_over_directions_in_r²SCAN": {"optical_permittivity": 2.4, "static_permittivity": 4.5, "mean_longitudinal_optical_phonon_meV": 124}, "masses_of_one_band_and_valley_in_HSE06": {"electron": {"density_of_states": 0.49, "harmonic_mean": 0.49}, "hole": {"density_of_states": 4.2, "harmonic_mean": 3.0}}}, "notes_on_the_results": {"notes_with_values_in_HSE06_unless_they_name_another_method": ["In F_O–Zr_Si(+1), Zr has left its site.", "This F_O–Zr_Si(0) lies 0.16 eV above the lowest that was found at that charge, and so is metastable. The level between the two charges' lowest states is at 5.92 eV from the valence band's edge.", "F_O–Zr_Si(0) is never the lowest charge (a negative U), by at least 0.66 eV: +1 and -1 are equal at 5.26 eV from the valence band's edge.", "In DD-r²SCAN the level stops moving along the line before it reaches the conduction band. An excited state, which an extended curve may follow, or other motions could still take it there, so this doesn't show that electrons are captured slowly.", "In DD-r²SCAN and HISS an atom moves by over 0.6 Å, so one straight vibration describes the change only roughly.", "A level that involves a strongly relaxed state can depend on the cell. "]}, "run_times": ["HSE06 relaxation and search for lower electronic states in our DFT code, 4 runs (144 atoms): 18 to 38 s each on one H100.", "HSE06 in our DFT code: both charges' relaxations, the points of both curves, and the searches for lower electronic states (144 atoms): 176 s on one H100.", "HSE06 relaxation of the perfect supercell, and band edges in the primitive cell, in our DFT code (144 atoms): 15 s on one H200.", "HSE06 electron–phonon couplings with the band edges in our DFT code (144 atoms): 117 s on one H100.", "DD-r²SCAN in our DFT code: both charges' relaxations, the points of both curves, and the searches for lower electronic states (144 atoms): 317 s on one H100.", "DD-r²SCAN relaxation of the perfect supercell, and band edges in the primitive cell, in our DFT code (144 atoms): 16 s on one H200.", "HISS in our DFT code: both charges' relaxations, the points of both curves, and the searches for lower electronic states (144 atoms): 339 s on one H100.", "HISS relaxation of the perfect supercell, and band edges in the primitive cell, in our DFT code (144 atoms): 24 s on one H200.", "r²SCAN in our DFT code: both charges' relaxations, the points of both curves, and the searches for lower electronic states (144 atoms): 778 s on 32 vCPUs (AMD EPYC 9755).", "r²SCAN relaxation of the perfect supercell, and band edges in the primitive cell, in our DFT code (144 atoms): 10 s on 32 vCPUs (AMD EPYC)."]}